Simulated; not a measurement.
{"formula": "As2Se2S", "space_group": "C2/m", "property": "electric field gradients and quadrupole couplings", "method": {"name": "r²SCAN+rVV10", "program": "dft", "known_error": "In our tests on 74 crystals, 83 quadrupole couplings of various elements lay typically 10% from the measured ones, and within 25% four times in five, though small ones can be far off."}, "notes": ["The gradients are for atoms at rest. Vzz is the tensor's principal value of largest size. A coupling is the size of eQVzz/h, for the isotope's tabulated quadrupole moment Q (Stone, IAEA, INDC(NDS)-0833, 2021). A site's number counts its element's sites in the structure's order."], "caution": "The crystal's structure or ground state is in some doubt; see the notes after the results.", "values": {"sites": {"As1": {"Vzz_1e21_V_per_m2": -14.1, "asymmetry": 0.02, "Vzz_axis": "at 49° to its shortest bond (to Se)", "isotope": "75As", "quadrupole_coupling_size_MHz": 106, "highest_NQR_line_MHz": 53.2}, "As2": {"Vzz_1e21_V_per_m2": -6.7, "asymmetry": 0.32, "Vzz_axis": "towards a neighbouring S", "isotope": "75As", "quadrupole_coupling_size_MHz": 50.4, "highest_NQR_line_MHz": 25.6}, "Se1": {"Vzz_1e21_V_per_m2": 21.9, "asymmetry": 0.44}, "Se2": {"Vzz_1e21_V_per_m2": -36.5, "asymmetry": 0.4}, "S": {"Vzz_1e21_V_per_m2": 6.07, "asymmetry": 0.25, "isotope": "33S", "quadrupole_coupling_size_MHz": 10.2, "highest_NQR_line_MHz": 5.15}}}, "structure": {"cell": {"a": 13.729, "b": 3.672, "c": 9.455, "beta": 95.85}, "sites": [["As", "4i", 0.1076, 0, 0.4223], ["As", "4i", 0.2938, 0, 0.8689], ["Se", "4i", 0.2672, 0, 0.3302], ["Se", "4i", 0.4758, 0, 0.7205], ["S", "4i", 0.1431, 0, 0.9569]], "relaxed_in": "r²SCAN+rVV10", "starting_structure": "a calculated one, made by putting other elements into a structure from the Materials Project or the Crystallography Open Database and relaxing it with the learned potential PET-OMat"}, "ground_state": {"method": "r²SCAN+rVV10", "program": "dft", "energy_above_hull_meV_per_atom": 34, "magnetic_order": "none"}, "notes_on_the_results": {"notes": ["By Löwdin's projections, As1's p orbital along the axis of Vzz holds 1.10 electrons, and the two across it 0.88 each on average; As2's p orbital along the axis of Vzz holds 0.89 electrons, and the two across it 0.87 each on average. These counts move charge from anions to cations, so they compare only between sites with like neighbours, and to about 0.03 electron. They can explain a change of tens of percent in a gradient, but no smaller one.", "The remaining notes are on the crystal's structure and ground state.", "The crystal lies 34 meV per atom above another structure of this formula, one from our own calculations in space group P1, whose strongest bonds, judged by their lengths, form layers.", "At its size, the gap in r²SCAN+rVV10 is typically 20 to 40% too narrow, by our tests, and can be under half the real one."]}, "run_times": {"this_property": ["r²SCAN+rVV10 single point with electric field gradients (10 atoms, 160 k-points): 15 s on 4 vCPUs (AMD EPYC).", "r²SCAN+rVV10 single point (10 atoms, 160 k-points): 20 s on 4 vCPUs (AMD EPYC).", "Together these used 2.3 vCPU-minutes."]}}